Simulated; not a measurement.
{"formula": "SrIrCu2", "space_group": "R-3m", "property": "relaxed structure and formation energy", "method": {"name": "r²SCAN", "program": "dft", "known_error": "On alloys and other crystals with few anions or none in our tests, it missed measured formation enthalpies by 0.05 eV per atom and volumes by 1.5% on average. Its competing phases and elements may have used any of our builds. Put on one zero, their energies agreed within 0.13 meV per atom in nine of ten, but about one magnetic run in fifty ended in another state."}, "notes": ["A learned potential took the relaxation's first steps, and DFT finished it. No distortion of lower symmetry was looked for, except any that an order of spins or orbitals brings, so the crystal may be unstable against one.", "The values with spin–orbit coupling rest on a further run, with no atom moved. All the others leave it out.", "The hull is built from a list of measured and predicted phases of these elements, in the same method. Most of those were relaxed by a learned potential and then loosely by DFT, which in a few left the potential's cell as it was.", "In our tests the cohesive energies of 22 transition metals missed by 0.4 eV per atom on average, and a compound carries its elements' errors in proportion.", "The states at the Fermi level are averaged over about 0.1 eV.", "The formation energy is relative to fcc Sr (ferromagnetic in r²SCAN, unlike the real metal; the moments lower that metal by about 8 meV per Sr atom), fcc Ir and fcc Cu.", "Our list of phases has no other structure of this formula, so none was compared."], "structure": {"cell": {"a": 4.251, "c": 15.318}, "sites": [["Sr", "3a", 0, 0, 0], ["Ir", "3b", 0, 0, 0.5], ["Cu", "6c", 0, 0, 0.1896]], "relaxed_in": "r²SCAN", "before_relaxation": {"source": "a calculated one from the Alexandria database", "space_group": "R-3m", "cell": {"a": 4.294, "c": 15.394}, "sites": [["Sr", "3a", 0, 0, 0], ["Ir", "3b", 0, 0, 0.5], ["Cu", "6c", 0, 0, 0.1914]]}}, "values": {"formation_energy_eV_per_atom": -0.107, "energy_above_hull_meV_per_atom": 78, "cohesive_energy_eV_per_atom": 4.28, "band_gap_eV": 0.0, "states_at_fermi_level_per_eV_per_atom": 0.49, "unenhanced_sommerfeld_coefficient_mJ_per_K2_per_mol_of_atoms": 1.15, "density_g_per_cm3": 8.46, "volume_Å3_per_atom": 19.98, "magnetic_order": "none", "formation_energy_with_spin_orbit_eV_per_atom": -0.104, "band_gap_with_spin_orbit_eV": 0.0, "states_at_fermi_level_with_spin_orbit_per_eV_per_atom": 0.53, "dimensions_of_bonding": 3, "is_polar": false, "nearest_neighbours_Å": {"Ir–Cu": 2.48, "Sr–Cu": 2.9}, "neighbours": {"Sr": "8 Cu (2 at 2.90 and 6 at 3.30 Å, the nearest two 180° apart) and 6 Ir at 3.54 Å", "Ir": "6 Cu at 2.48 Å and 6 Sr at 3.54 Å [distorted icosahedron]", "Cu": "3 Ir at 2.48 Å, 3 Cu at 2.55 Å and 4 Sr (1 at 2.90 and 3 at 3.30 Å)"}, "lowest_mixture_of_other_formulas": [{"formula": "SrCu13", "space_group": "Fm-3c", "share_of_atoms": 0.538, "formation_energy_eV_per_atom": -0.031, "structure_is_by_analogy": true}, {"formula": "SrIr", "space_group": "P6_3/mmc", "share_of_atoms": 0.346, "formation_energy_eV_per_atom": -0.361, "structure_is_by_analogy": true}, {"formula": "SrIr2", "space_group": "P4_132", "share_of_atoms": 0.115, "formation_energy_eV_per_atom": -0.379, "structure_is_from": "our own calculations"}], "energy_above_that_mixture_meV_per_atom": 78}, "notes_on_the_results": {"notes": ["No lower state came from starting with parallel or opposed spins."]}, "run_times": {"relaxation_and_ground_state": ["The learned potential PET-MAD, first guess at the structure, which DFT may not use (4 atoms): 10 s on 4 vCPUs (AMD EPYC).", "r²SCAN single point, 7 runs: from 6 s (4 atoms, 500 k-points, light settings) to 24 s (8 atoms, 392 k-points, spin-polarised, light settings) on 4 vCPUs (Intel Xeon), summing to 86 s.", "r²SCAN single point, 2 runs (8 atoms, spin-polarised, light settings): 20 s (392 k-points) and 21 s (250 k-points) on 16 vCPUs (Intel Xeon).", "r²SCAN relaxation (4 atoms, 675 k-points, 5 steps): 12 s on 4 vCPUs (Intel Xeon).", "r²SCAN relaxation (4 atoms, 3,125 k-points, 4 steps): 19 s on 16 vCPUs (Intel Xeon).", "r²SCAN single point with band energies (4 atoms, 675 k-points, bands at 264 k-points): 19 s on 4 vCPUs (Intel Xeon).", "r²SCAN single point with density of states (4 atoms, 1,960 k-points): 21 s on 4 vCPUs (Intel Xeon).", "r²SCAN+SOC single point with density of states (4 atoms, 1,960 k-points): 31 s on 16 vCPUs (Intel Xeon).", "Together these used 34 vCPU-minutes."]}}